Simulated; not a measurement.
{"formula": "CaPdP", "space_group": "Pmc2_1", "property": "band gap", "method": {"name": "HSE06, without phonons or spin–orbit coupling, but for the values that name the coupling", "program": "dft", "known_error": "In our tests on nine compounds of Pd, Pt or Ir without moments, none an oxide, fluoride or chloride, HSE06 missed the measured gap by 0.3 eV on average, either way."}, "notes": ["HSE06's band edges were sought on its k-mesh, at points where the ground state's bands lie at or near their edges, and where its own levels pointed to a narrower gap. So a place that symmetry doesn't fix is usually taken from those bands, and is only rough.", "The change that spin–orbit coupling makes to the gap is from HSE06 made self-consistent with it.", "Coordinates of k are in the reciprocal axes of the conventional cell."], "caution": "The crystal's structure or ground state is in some doubt; see the notes after the results.", "values": {"band_gap_eV": 0.46, "gap_type": "indirect", "valence_top_at": "near k = (0, 0.26, 0)", "conduction_bottom_at": "near k = (0, 0.41, 0)", "least_direct_gap_eV": 0.5, "least_direct_gap_at": "near k = (0, 0.37, 0)", "band_gap_with_spin_orbit_eV": 0.41, "least_direct_gap_with_spin_orbit_eV": 0.45}, "structure": {"cell": {"a": 4.286, "b": 8.37, "c": 6.625}, "sites": [["Ca", "2a", 0, 0.0851, 0], ["Ca", "2a", 0, 0.3749, 0.4336], ["Pd", "2b", 0.5, 0.1571, 0.6834], ["Pd", "2b", 0.5, 0.3357, 0.0637], ["P", "2b", 0.5, 0.1198, 0.3148], ["P", "2b", 0.5, 0.4259, 0.7386]], "relaxed_in": "r²SCAN", "starting_structure": "a calculated one from the Open Quantum Materials Database"}, "ground_state": {"method": "r²SCAN", "program": "dft", "energy_above_hull_meV_per_atom": 0, "band_gap_eV": 0.0, "magnetic_order": "none"}, "notes_on_the_results": {"notes": ["At their nearest, the two edges' k-points lie 0.11 Å⁻¹ apart.", "The remaining notes are on the crystal's structure and ground state.", "The ground state's bands, in r²SCAN, touch or overlap only slightly, and that functional can close a real gap."]}, "run_times": {"this_property": ["HSE06 single point with band energies, 9 runs (12 atoms): from 31 s (45 k-points, bands at 8 k-points) to 45 s (72 k-points, bands at 5 k-points) on 16 vCPUs (AMD EPYC), summing to 5.8 min.", "r²SCAN+SOC single point with band energies (12 atoms, 108 k-points, with a search for the band edges over many further k-points): 36 s on 16 vCPUs (AMD EPYC).", "HSE06+SOC single point with band energies, 3 runs (12 atoms, 45 k-points): from 1.8 min (bands at 4 k-points) to 3.0 min (bands at 12 k-points) on 32 vCPUs (AMD EPYC), summing to 7.6 min.", "Together these used 5.8 vCPU-hours."]}}